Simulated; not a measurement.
{"formula": "LaMg2InGe", "space_group": "I4mm", "property": "optical response and colour of a metal", "method": {"name": "r²SCAN", "program": "dft", "known_error": "In our tests on 21 metals, its reflectance near 633 nm missed the measured one by 4 percentage points in the median, but by 19 to 28 in copper, TiN and AuAl₂, and in an earlier test by 38 in VN."}, "notes": ["The spectrum is that of independent particles, without local fields or spin–orbit coupling. The free electrons' damping isn't calculated, but taken as 0.1 eV. The transitions between bands are smeared by 0.1 eV, and their lifetimes, which would smooth peaks and dips, are left out.", "A reflectance is a flat surface's at normal incidence, and the colour is that of its mirror reflection in daylight. They and ε are means over polarisations. The film is free-standing and has that mean ε, and the sunlight is AM1.5G. The sphere is far smaller than the wavelength, and a value for a range is a mean over photon energy.", "These are the figures of the magnetic order that is given, and can change much with that order. The plasma energy and colour can be far off if the moments are false. r²SCAN misplaces the f levels of La, so the transitions from or to them are unreliable.", "The lowest plasmon is taken as the first energy at which ε₁ rises through zero with an ε₂ under 2, or under 5 if that zero is sharp. The strongest peak of energy loss can lie far higher. Over 8 eV ε₁ often grazes zero, so the plasmon can be many eV wide, and another zero could have counted. Its energy hasn't been tested against measurement."], "caution": "The crystal's structure or ground state is in some doubt; see the notes after the results.", "values": {"unscreened_plasma_energy_of_free_electrons_eV": 3.57, "least_unscreened_plasma_energy_over_polarisations_eV": 3.32, "polarisation_of_plasmon_and_onset": "along c", "lowest_plasmon_eV": 12.51, "interband_onset_eV": null, "reflectance_percent": {"450 nm": 51, "550 nm": 52, "633 nm": 53, "650 nm": 53}, "permittivity_at_633_nm": {"ε1": 0.26, "ε2": 19}, "interband_ε2": {"0.5 eV": 74, "0.75 eV": 42, "1 eV": 23, "1.25 eV": 19, "1.5 eV": 21, "2 eV": 19, "3 eV": 14, "5 eV": 7.9}, "colour_CIELAB": {"L*": 77, "a*": 1, "b*": 1, "C*": 1}, "sunlight_absorbed_by_an_opaque_piece_percent": 44, "daylight_through_a_10_nm_film_percent": 25, "width_of_hyperbolic_range_eV": 0.0, "absorption_of_a_small_sphere_in_water_um2_per_um3": {"400 to 700 nm": 15, "700 to 1350 nm": 6.6}, "mean_interband_ε2_from_800_to_2500_nm": 32}, "structure": {"cell": {"a": 4.48, "c": 12.177}, "sites": [["La", "2a", 0, 0, 0], ["Mg", "4b", 0, 0.5, 0.2355], ["In", "2a", 0, 0, 0.3821], ["Ge", "2a", 0, 0, 0.6012]], "relaxed_in": "r²SCAN", "starting_structure": "a calculated one from the Open Quantum Materials Database"}, "ground_state": {"method": "r²SCAN", "program": "dft", "energy_above_hull_meV_per_atom": 39, "magnetic_order": "ferromagnetic"}, "notes_on_the_results": {"notes": ["The free electrons' plasma energy is 3.57 eV (3.3 across c and 4.0 along c). The plasmon is given for light polarised along c, where the crystal conducts best. That polarisation's ε₁ first rises through zero at 1.25 eV, but with an ε₂ of 26 that is too damped to count as a plasmon. The lowest zero that is sharp, or has little loss, is the plasmon at 12.51 eV.", "For light polarised along c, the ε₂ of the transitions between bands is already over 1 at 0.3 eV, the lowest energy that is looked at, so no onset is given. A clear window, in which it stays under 1 just above the plasmon, is looked for only where the plasmon lies under 5 eV.", "At 633 nm, by axis, ε is 1.6 + 18i across c and −2.5 + 22i along c. Depending on the polarisation, it reflects 50% across c and 57% along c, a contrast of 7 points.", "The absorption of a small sphere of it in water has no strong, clear peak between 0.5 and 5 eV, but rises to 65 μm² per μm³ by 5 eV. The sphere's plasmon needs ε₁ near −3.5 and a small ε₂.", "From 1.43 eV to 3.13 eV, ε₁ is negative for one polarisation and positive for another. But to count as hyperbolic it has to be larger in size than ε₂ in both, and no such range is 0.05 eV wide. Within that stretch it comes nearest at 1.80 eV, where ε is 3.0 + 19i across c and −2.9 + 23i along c.", "The remaining notes are on the crystal's structure and ground state.", "DFT often gives a metal weak moments that the real one lacks, so this one's may not be real."]}, "run_times": {"this_property": ["r²SCAN single point with independent-particle optics (5 atoms, 800 k-points, 400-point k-mesh for the optics, 77 bands, k·p interpolation between the k-points, spin-polarised): 2.6 min on 4 vCPUs (Intel Xeon)."]}}